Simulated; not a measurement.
{"formula": "PuSn3", "space_group": "Pm-3m", "property": "phonon spectrum", "method": {"name": "harmonic phonons by finite displacements in r²SCAN", "program": "The DFT code for the forces and phonopy 4.13 for the interpolation, with our own scripts for the force constants and sums"}, "notes": ["Its magnetic state has less symmetry than its space group, as has any distortion that comes with it, which can split modes, and where it makes two kinds of one named point, the softer is listed.", "The electrons are smeared by 0.15 eV, which weakens any anomaly that comes from the Fermi surface.", "The zone's boundary is listed only where a wave doubles the cell.", "The k-points can move a metal's low modes far: in our tests a denser mesh raised one by half in one metal, and made a large imaginary one real in another.", "The dispersion's lines are in the reciprocal axes of the conventional cell, and run from Γ up to the wave that doubles the primitive cell. A point with * is interpolated, which is least sure for the lowest branches, and can make a real mode imaginary. On a superlattice under 10 Å across, a low mode with * can be off by half or more, as one was in our test of HfVGe. The moments make some equivalent directions unlike. Each line is only one of those, and its indices don't say which.", "r²SCAN can invent an imaginary mode in a magnetic metal: in our test it gave a stable ferromagnet (hcp Co) a large one, in two programs.", "A negative frequency is an imaginary one.", "The vibrations are calculated without spin–orbit coupling, which can shift them with such heavy atoms.", "We haven't tested the vibrations of any compound of Np, Pu, Am or Cm against measurement.", "The remaining notes are on the crystal's structure and ground state.", "A partly filled 5f shell has several states in r²SCAN, and a calculation can end in one that is up to 0.1 eV per atom above the lowest, with another gap and another ranking of the magnetic orders. In our tests, r²SCAN's volumes for metals with moments on plutonium ran from 6% too small to 10% too large.", "The ground state's moments on plutonium are the spins alone, without the orbital moments that spin–orbit coupling brings. The real moments on plutonium, and their order, may be quite different, and in many such metals they vanish.", "DFT can miss strong correlation in the 5f bands of plutonium, so the real states at the Fermi level may be quite different.", "r²SCAN can give a metal moments that are too large, or that the real one lacks, and can choose the wrong order."], "caution": "Some of these results are doubtful; see the notes after them.", "structure": {"cell": {"a": 4.672}, "sites": [["Pu", "1a", 0, 0, 0], ["Sn", "3c", 0, 0.5, 0.5]], "relaxed_in": "r²SCAN", "starting_structure": "a measured one from the Crystallography Open Database"}, "values": {"has_imaginary_modes": null, "most_imaginary_frequency_cm-1": null, "most_imaginary_at": null, "highest_frequency_cm-1": null, "optical_frequencies_at_gamma_cm-1": null, "frequencies_at_zone_boundary_cm-1": null, "dispersion_cm-1": null, "density_of_states": null, "mean_frequency_cm-1": null, "zero_point_energy_meV_per_atom": null, "vibrational_entropy_J_per_K_mol_atoms": null, "isochoric_heat_capacity_J_per_K_mol_atoms": null}, "ground_state": {"method": "r²SCAN", "program": "dft", "energy_above_hull_meV_per_atom": 0, "magnetic_order": "antiferromagnetic"}, "notes_on_the_results": {"notes": ["Harmonic force constants are symmetric, but those from this crystal's frozen waves depart from that by up to 5.5 eV/Å², where under 0.01 is usual. So the waves' forces are unsound, perhaps because the electrons didn't keep one state as the atoms moved, and they don't show whether the crystal would distort. None of the spectrum's numbers counts as a value.", "The force constants are from frozen waves at 6 distinct wavevectors, on a superlattice that is at least 9 Å across. A first attempt, with a wider superlattice, gave no result.", "The imaginary modes weren't calculated again with more k-points, although too few can make one where the bands are steep.", "There are imaginary modes at 3 of the 6 wavevectors that were calculated. The lowest calculated mode is 177i cm⁻¹ at X. It has 100% of its kinetic energy on Sn, and moves the atoms mostly along the wavevector. Sn moves furthest.", "The sums over the modes don't count as values, since they need every mode to be real. With every imaginary mode, which is 6.8% of all, taken as a real one of the same size, the sums over the zone give a mean frequency of 87 cm⁻¹, a zero-point energy of 16.2 meV per atom, and at 298 K an entropy of 48.7 and a heat capacity of 24.5 J/(K·mol of atoms).", "The forces are those of its calculated antiferromagnetic order at 0 K.", "The remaining notes are on the crystal's structure and ground state.", "In its magnetic order, a distortion strains the crystal by up to 1.0%, which is averaged out in the structure that is given."], "on_the_method": {"known_error": "This calculation's forces are unsound, so the errors that the method had in our tests don't apply to it."}}, "run_times": {"this_property": ["r²SCAN single point, 18 runs (spin-polarised): from 12 s (8 atoms, 768 k-points) to 21 min (16 atoms, 384 k-points) on 16 vCPUs, summing to 78 min.", "r²SCAN single point, 13 runs (16 atoms, spin-polarised): from 12 min to 35 min (both of those: 500 k-points) on 32 vCPUs (Intel Xeon), summing to 5.1 h.", "r²SCAN single point, with its SCF unconverged, 2 runs (32 atoms, 250 k-points, spin-polarised): 88 min to 2.3 h each on 32 vCPUs (Intel Xeon).", "r²SCAN single point, out of memory (32 atoms, 250 k-points, spin-polarised): 3 s on 32 vCPUs (Intel Xeon).", "phonopy, phonon spectrum and thermal properties from given force constants (4 atoms): 3 s on 4 vCPUs (AMD EPYC).", "phonopy, phonon density of states from given force constants (4 atoms): 2 s on 4 vCPUs (AMD EPYC).", "phonopy, phonon dispersion from given force constants (4 atoms): 3 s on 4 vCPUs (AMD EPYC).", "Together these used 305 vCPU-hours."]}}